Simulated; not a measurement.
{"formula": "SrY2S4", "space_group": "Cmcm", "property": "point defect", "of": {"defect": "La on Sr's site"}, "method": {"name": "HSE06 supercell at one k-point, with the atoms held where r²SCAN+rVV10 left them after a search in PBEsol, and corrected for its size", "program": "VASP 6.6.1, with our DFT code for the band gap and the permittivities, and pydefect 0.10.1 for the correction"}, "notes": ["Charges from +1 to −1 were calculated, in a supercell of 70 atoms whose images lie 11.8 Å apart. There, at one mean-value k-point, away from Γ, VASP relaxed ten defect structures with PBEsol, and then, with r²SCAN+rVV10, the best at each charge that the defect held. A relaxation stops, often at its first step in the second functional, once it is predicted to gain under 4 meV more in the first or 8 meV in the second, and that gain is counted. One that runs out of steps may have up to 50 meV left. The size correction (after Kumagai and Oba) uses a static permittivity of 14 to 34 by axis.", "Only the nearest neighbours are listed, so longer bonds may be left out.", "A shallow level's depth isn't the hybrid's own, since the model takes its mass and permittivity from the study in r²SCAN.", "The remaining notes are on the crystal's structure and ground state.", "The gap in r²SCAN+rVV10 is typically 20 to 30% too narrow, by our tests."], "caution": "Some of these results are doubtful; see the notes after them.", "values": {"host_band_gap_eV": 2.24, "stable_charges": [1, 0], "transition_levels": [{"charges": "+1/0", "above_valence_band_eV": 2.22, "below_conduction_band_eV": 0.02, "kind": "shallow donor"}]}, "structure": {"cell": {"a": 3.956, "b": 12.995, "c": 13.351}, "sites": [["Sr", "4c", 0, 0.1124, 0.25], ["Y", "8f", 0, 0.3657, 0.0692], ["S", "4a", 0, 0, 0], ["S", "4c", 0, 0.4491, 0.25], ["S", "8f", 0, 0.2701, 0.615]], "relaxed_in": "r²SCAN+rVV10", "starting_structure": "a calculated one from the Alexandria database"}, "ground_state": {"method": "r²SCAN+rVV10", "program": "our DFT code", "energy_above_hull_meV_per_atom": 15, "magnetic_order": "none"}, "notes_on_the_results": {"notes": ["VASP then ran HSE06 on two of the defect's structures and on the perfect cell, with the atoms held. Those are the states that were stable in r²SCAN or might become so, with any other spin that lay lowest in PBEsol but that neither of the two could hold, and the hybrid hasn't tested any other charge. The valence-band top is the perfect cell's highest level, moved by r²SCAN's step from its k-point to the true top, and the gap of 2.2 eV is HSE06's by our DFT code.", "As the Fermi level rises through the gap, the defect's charge goes from +1 to 0. (+1/0) is shallow: no deeper state of its electron was found, and a hydrogen-like model with a calculated band mass of 0.54 free-electron masses binds it by roughly 0.02 eV. No negative state was found to be stable in the gap.", "Counting from the valence-band top, the study from r²SCAN+rVV10's energies, in the same gap, has (+1/0) shallow, about 0.02 eV from the conduction-band bottom by a hydrogen-like model.", "At a charge of +1, it has 6 S at 2.83 to 3.04 Å, where Sr had 6 S at 2.90 to 3.08 Å.", "In HSE06 some of the charge is in a band at a charge of 0, so that state is left out.", "Where La has a partly filled d or f shell, its levels are less sure, since its structures and spins come from semilocal functionals, and a hybrid too can misplace such a shell. At a charge of −1 the extra electrons spread widely from each of the search's usual starting structures that settled in PBEsol, whose conduction band lies too low. So four distorted starting structures were relaxed again at a k-point where that band lies 0.47 eV higher. None gave a settled structure with those electrons localised in the gap. A DX centre isn't ruled out.", "These further numbers aren't settled. A state at a charge of 0 isn't counted, since some of the charge is in a band. If it is counted, then by HSE06's own states, at +1 and 0, (+1/0) lies 0.15 eV inside the conduction band. The energy of so spread an electron depends on the cell. At its one k-point, the perfect crystal's lowest empty level lies 0.37 eV above the conduction-band bottom, and the electron gains up to 0.08 eV by exchange with itself.", "The remaining notes are on the crystal's structure and ground state.", "The crystal lies 15 meV per atom above another structure of this formula, one from the Materials Project in space group Pnma."], "on_the_method": {"known_error": "Twenty donors' levels were 0.13 eV from measured ones on average, but the eight deeper than 0.1 eV were 0.3 off and the worst 1.2."}}, "run_times": {"this_property": ["Our DFT code, r²SCAN single point, 2 runs (14 atoms): 8 s (24 k-points) and 19 s (180 k-points) on 4 vCPUs (AMD EPYC).", "Our DFT code, r²SCAN single point with band energies (14 atoms, 24 k-points, bands at 82 k-points): 12 s on 16 vCPUs (AMD EPYC).", "Our DFT code, r²SCAN single point with band energies, 3 runs (14 atoms): from 11 s (24 k-points, bands at 10 k-points) to 17 s (96 k-points, bands at 4 k-points) on 4 vCPUs (AMD EPYC), summing to 42 s.", "Our DFT code, HSE06 single point with band energies (14 atoms, 24 k-points, bands at 1 k-point): 65 s on 16 vCPUs (AMD EPYC).", "Our DFT code, r²SCAN DFPT Γ-point phonons, permittivity and Born charges with their ground state (14 atoms, 48 k-points, further k-points of its own for the field's response): 69 s on 16 vCPUs (AMD EPYC).", "Our DFT code, r²SCAN DFPT Γ-point phonons with their ground state (14 atoms, 192 k-points): 68 s on 16 vCPUs (AMD EPYC).", "pydefect, finite-size charge corrections, 10 runs: 2 to 4 s each on 4 vCPUs, summing to 25 s.", "Its runs, timed or not, include those on the perfect crystal, and the semilocal search for the defect's structures."]}}